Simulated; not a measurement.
{"guest": "O", "face": "Pt(111)", "about": "O on the face and between the atoms under it. That bears on whether it gathers at the face of a growing film of Pt, or is buried in it.", "coverage": "7 O atoms in the cell, or 14.8 on each nm². One goes under the face while the others stay on their sites.", "method": "Plane-wave PAW DFT in VASP 6.6.1, with its usual datasets at 450 eV. rev-vdW-DF2 made the structures, from the proposals of the learned potential PET-MAD. RPBE, BEEF-vdW and r²SCAN+rVV10 are single points on those, with all lengths scaled to each one's own lattice. The face is an ideal one, in a small cell with no other defect, and energies are electronic unless they say otherwise. The slab is Pt42, 11.4 Å thick with its lowest 14 atoms held, in a cell of 0.47 nm² by 24.9 Å. Its k-mesh is 3×3 for structures and 5×5 for energies, which are extrapolated from a Gaussian smearing of 0.2 eV, and have a dipole correction. The slab's runs have no spin, and each state was tested for a magnet from one start in rev-vdW-DF2. Against rev-vdW-DF2's, lengths are +1.0% in RPBE, +1.1% in BEEF-vdW, -0.4% in r²SCAN+rVV10. A depth is measured from the surface that a ball of radius 4 Å traces as it rolls over the film's nuclei. An atom is on the face where that is negative, shallow down to 2.15 Å, and deep from there to 4.3 Å.", "search": "PET-MAD relaxed 64 layers on the lone atom's sites, and DFT 2 of them. The layer is the lowest whose atoms all stay apart and on the face. The atom that goes under is PET-MAD's most weakly bound, among those whose removal moves no other by over 0.9 Å, if there are any. PET-MAD relaxed 197 starts of that atom, on the face and under it, and found 27 minima that leave the other atoms on their sites. DFT relaxed the lowest few of each zone. A zone's state is the lowest that ended there. Any structure in which whole planes of the film had slid was set aside, even if lower, since these values are for the unfaulted film. PET-MAD then tried 96 bands between near minima, and 48 pushes of the atom. A top is the highest saddle that DFT converged on the lowest route that was found between two states, and was followed down on both sides. A route may begin at any site on the face whose depth is less than −0.8 Å, since moves along the face are taken to be easier. A lower state or route may exist, and a hop this near the face needn't have the bulk's barrier. Last, as a test, each buried state with a film atom over 0.6 Å off its clean site was shaken at random, by about 0.08 Å an atom, and relaxed again. One such shake can miss an unstable state.", "known_errors": ["Our check against measurements, mostly quoted ones, had only lone atoms in pure metals, with no halogen and only two on a lattice site. It added the interstitials' zero-point energies. For the deepest H's energy against the enthalpy of solution in the bulk, in 14 cases (H), rev-vdW-DF2 was off by a mean 0.11 eV (24% of their mean size), and by 21% in the changes between them, which met our mark. The first figure is 42% in RPBE, 52% in BEEF-vdW and 23% in r²SCAN+rVV10. For the face's state against the deepest, beside the enthalpy of segregation, in 15 cases (C, S, Si and H), rev-vdW-DF2 was off by a mean 0.29 eV (23% of their mean size), and by 56% in the changes between them, which missed our mark. The first figure is 25% in RPBE, 25% in BEEF-vdW and 30% in r²SCAN+rVV10. Those on a lattice site were off by 0.70 eV (50%) and 0.75 eV (79%), against measurements that we had marked beforehand as weak.", "For the barriers against measured ones, most of which are of diffusion in the bulk and were set beside the inner hop's, in 15 cases (C, H, N and O), rev-vdW-DF2 was off by a mean 0.24 eV (18% of their mean size), and by 34% in the changes between them, which missed our mark. The first figure is 17% in RPBE, 19% in BEEF-vdW and 19% in r²SCAN+rVV10.", "In random samples, the differences between a case's states and tops moved by a mean 0.01 eV (1% of their mean size) and at most 0.10 eV, in 174 cases, with two more k-points each way in rev-vdW-DF2. Lone atoms' formation energies then moved by a mean 0.01 eV (1% of their mean size) and at most 0.14 eV, in 171 cases. The Bader charges' grid wasn't tested.", "Our DFT code, a second code with its own datasets, differed on the energies between states and tops by a mean 0.02 eV (1% of their mean size) and at most 0.14 eV, in 122 cases, and in r²SCAN+rVV10 by a mean 0.02 eV (1% of their mean size) and at most 0.15 eV, in 122 cases. It didn't repeat the formation energies.", "On lattice sites, a larger slab moved those differences in rev-vdW-DF2 by a mean 0.11 eV (13% of their mean size) and at most 0.53 eV, in 18 cases, and the formation energies by a mean 0.09 eV (5% of their mean size) and at most 0.59 eV, in 20 cases.", "Between the atoms, a larger slab moved those differences in rev-vdW-DF2 by a mean 0.08 eV (4% of their mean size) and at most 0.37 eV, in 9 cases, and the formation energies by a mean 0.05 eV (4% of their mean size) and at most 0.20 eV, in 9 cases.", "With three times the starts, on the same potential, 1 of 119 states and 1 of 15 tops were new or over 0.05 eV lower."], "states": {"on the face": {"mean_formation_energy_eV": {"from": "H2O less H2, in the gas", "rev-vdW-DF2": 2.06, "RPBE": 2.44, "BEEF-vdW": 2.21, "r²SCAN+rVV10": 2.13, "range": "0.38 eV, 17% of their mean size", "signs": "agree"}, "in_rev-vdW-DF2": {"depth_Å": -1.56, "height_over_the_clean_face's_outermost_atoms_Å": 1.2, "nearest_neighbours_Å": {"Pt": [2.04, 2.04, 2.04]}, "nearest_other_guest_Å": 2.79, "bader_charge_e": -0.6, "largest_move_of_a_film_atom_Å": 0.05, "strain_energy_of_the_film_without_its_guests_on_the_structures_mesh_eV": 0.29, "wavenumbers_cm-1": "372 374 437", "it_and_its_neighbours_Å": "O 0.00 0.00 1.20; Pt 0.53 -1.52 -0.05; Pt 1.06 1.22 -0.05; Pt -1.58 0.30 -0.05; O -2.11 1.83 1.20; O 0.53 2.74 1.20; O 2.64 0.91 1.20; O -0.53 -2.74 1.20; O -2.64 -0.91 1.20; O 2.11 -1.83 1.20"}}, "shallow": {"energy_over_that_on_the_face_eV": {"rev-vdW-DF2": -0.91, "RPBE": -0.92, "BEEF-vdW": -0.98, "r²SCAN+rVV10": -1.19, "range": "0.28 eV, 28% of their mean size", "signs": "agree"}, "in_rev-vdW-DF2": {"depth_Å": 0.71, "height_over_the_clean_face's_outermost_atoms_Å": -0.51, "nearest_neighbours_Å": {"Pt": [1.96, 1.97, 1.98]}, "nearest_other_guest_Å": 2.62, "bader_charge_e": -0.75, "largest_move_of_a_film_atom_Å": 1.4, "strain_energy_of_the_film_without_its_guests_on_the_structures_mesh_eV": 3.1, "wavenumbers_cm-1": "436 620 659", "it_and_its_neighbours_Å": "O 0.00 0.00 -0.51; Pt 1.78 -0.20 0.29; Pt 0.13 0.12 -2.47; Pt -0.41 1.71 0.39; O 3.47 -0.44 1.27; O -1.52 0.45 1.58; O 0.73 -1.48 1.60; O 1.33 1.52 1.40; O -0.80 3.37 1.36; O -3.42 2.27 1.16"}}, "deep": {"energy_over_that_on_the_face_eV": {"rev-vdW-DF2": 0.27, "RPBE": 0.21, "BEEF-vdW": 0.15, "r²SCAN+rVV10": 0.03, "range": "0.24 eV, 145% of their mean size", "signs": "too near zero to tell"}, "in_rev-vdW-DF2": {"depth_Å": 3.81, "height_over_the_clean_face's_outermost_atoms_Å": -3.78, "nearest_neighbours_Å": {"Pt": [2.01, 2.01, 2.01, 2.03]}, "nearest_other_guest_Å": 5.42, "bader_charge_e": -0.74, "largest_move_of_a_film_atom_Å": 0.55, "strain_energy_of_the_film_without_its_guests_on_the_structures_mesh_eV": 2.29, "wavenumbers_cm-1": "514 519 526", "it_and_its_neighbours_Å": "O 0.00 0.00 -3.78; Pt 1.20 1.40 -4.57; Pt 0.61 -1.74 -4.59; Pt -1.80 0.32 -4.61; Pt -0.01 -0.03 -1.75; O -1.65 0.31 1.39; O 1.06 1.26 1.39; O 3.20 -0.60 1.39; O 0.01 -4.22 1.27; O -2.13 -2.50 1.41; O -1.15 3.17 1.39"}}}, "barriers": {"rates": "By transition-state theory for one atom, at kT/h over the highest in free energy of the top and the two states, with no tunnelling or count of equivalent paths. Only that atom vibrates, harmonically and as in rev-vdW-DF2, with modes under 50 cm⁻¹ raised to that. At a top it has the two modes across its own motion.", "°C": [200, 300, 400], "from the face to the shallow state": {"route": "PET-MAD's route has 11 saddles, of which DFT tried the highest 2.", "inward": {"no_single_barrier_or_rate": "In rev-vdW-DF2 on the structures' mesh, the route passes a minimum 1.36 eV under this state, at a depth of -1.4 Å, from which it has to climb 1.65 eV. That minimum would hold the atom, and the top's height wouldn't give the time that this way takes.", "top_over_this_state_eV": {"rev-vdW-DF2": 0.36, "RPBE": 0.19, "BEEF-vdW": 0.24, "r²SCAN+rVV10": 0.31, "range": "0.17 eV, 62% of their mean size"}}, "outward": {"no_single_barrier_or_rate": "In rev-vdW-DF2 on the structures' mesh, the route passes a minimum 0.63 eV under this state, at a depth of 0.8 Å, from which it has to climb 1.85 eV. That minimum would hold the atom, and the top's height wouldn't give the time that this way takes.", "top_over_this_state_eV": {"rev-vdW-DF2": 1.27, "RPBE": 1.11, "BEEF-vdW": 1.22, "r²SCAN+rVV10": 1.51, "range": "0.40 eV, 31% of their mean size"}}, "top_in_rev-vdW-DF2": {"depth_Å": 0.11, "height_over_the_clean_face's_outermost_atoms_Å": 0.14, "nearest_neighbours_Å": {"Pt": [1.98, 1.99, 2.18]}, "nearest_other_guest_Å": 2.45, "bader_charge_e": -0.74, "largest_move_of_a_film_atom_Å": 1.37, "strain_energy_of_the_film_without_its_guests_on_the_structures_mesh_eV": 4.23, "wavenumbers_cm-1": "430 574", "it_and_its_neighbours_Å": "O 0.00 0.00 0.14; Pt 1.83 -0.67 -0.19; Pt -0.88 -1.43 1.21; Pt -0.61 1.79 1.21; O -1.80 0.25 1.79; O 1.24 1.57 1.60; O 3.25 -0.89 1.13; O 3.69 1.81 1.12; O -2.26 -2.45 1.96; O -1.70 3.14 2.03"}, "minima_on_its_two_sides_in_rev-vdW-DF2": {"outer": {"is": "with one of the film's atoms moved by over 1.5 Å", "depth_Å": -1.38, "eV_against_the_top_on_the_structures_mesh": -1.65}, "inner": {"is": "with one of the film's atoms moved by over 1.5 Å", "depth_Å": 0.79, "eV_against_the_top_on_the_structures_mesh": -1.85}}}, "from the shallow state to the deep state": {"route": "PET-MAD's route has 9 saddles, of which DFT tried the highest 4.", "inward": {"barrier_eV": {"rev-vdW-DF2": 1.78, "RPBE": 1.61, "BEEF-vdW": 1.62, "r²SCAN+rVV10": 1.92, "range": "0.31 eV, 18% of their mean size"}, "rev-vdW-DF2_zero_point_change_to_the_top_eV": -0.05, "rev-vdW-DF2_prefactor_at_300_°C_per_s": "1.2e+13", "log10_rate_constant_per_s": {"rev-vdW-DF2": [-5.3, -2.1, 0.2], "RPBE": [-3.5, -0.6, 1.5], "BEEF-vdW": [-3.6, -0.7, 1.4], "r²SCAN+rVV10": [-6.8, -3.3, -0.8], "range": [3.3, 2.7, 2.3]}}, "outward": {"no_single_barrier_or_rate": "In rev-vdW-DF2 on the structures' mesh, the route passes a minimum 0.49 eV under this state, at a depth of 4.0 Å, from which it has to climb 1.03 eV. That minimum would hold the atom, and the top's height wouldn't give the time that this way takes.", "top_over_this_state_eV": {"rev-vdW-DF2": 0.6, "RPBE": 0.48, "BEEF-vdW": 0.48, "r²SCAN+rVV10": 0.69, "range": "0.21 eV, 37% of their mean size"}}, "top_in_rev-vdW-DF2": {"depth_Å": 3.21, "height_over_the_clean_face's_outermost_atoms_Å": -3.15, "nearest_neighbours_Å": {"Pt": [2.02, 2.08, 2.09, 2.4]}, "nearest_other_guest_Å": 4.81, "bader_charge_e": -0.72, "largest_move_of_a_film_atom_Å": 1.86, "strain_energy_of_the_film_without_its_guests_on_the_structures_mesh_eV": 5.49, "wavenumbers_cm-1": "367 482", "it_and_its_neighbours_Å": "O 0.00 0.00 -3.15; Pt 0.84 0.70 -1.46; Pt 0.99 -1.22 -4.52; Pt -1.24 0.73 -4.66; Pt -2.16 -0.64 -2.31; O -1.13 0.57 1.49; O 1.46 1.60 1.64; O -3.67 -0.35 1.33; O 0.26 -4.09 0.96; O -1.63 -2.19 1.11; O 2.04 -2.77 2.19"}, "minima_on_its_two_sides_in_rev-vdW-DF2": {"outer": {"is": "with one of the film's atoms moved by over 1.5 Å", "depth_Å": 2.97, "eV_against_the_top_on_the_structures_mesh": -0.03}, "inner": {"is": "with one of the film's atoms moved by over 1.5 Å", "depth_Å": 3.99, "eV_against_the_top_on_the_structures_mesh": -1.03}}}}, "doubts": ["Some of these results are doubtful; see the notes after them."], "notes_on_the_results": {"doubts": ["The state on the face isn't the lowest that was found. A structure with one of the film's atoms moved by over 1.5 Å lies 1.66 eV lower, in rev-vdW-DF2 on the structures' mesh, and such structures weren't sought for themselves.", "The shallow state has one of the film's atoms 1.4 Å off its site, so its energy includes that rearrangement.", "The shallow state isn't the lowest that was found. A structure with one of the film's atoms moved by over 1.5 Å lies 0.63 eV lower, in rev-vdW-DF2 on the structures' mesh, and such structures weren't sought for themselves.", "The deep state isn't the lowest that was found. A structure with one of the film's atoms moved by over 1.5 Å lies 0.49 eV lower, in rev-vdW-DF2 on the structures' mesh, and such structures weren't sought for themselves."]}, "run_times": ["rev-vdW-DF2 single points on a crystal at several volumes in VASP (1 atoms): 353 s on 16 vCPUs (Intel Xeon).", "RPBE single points on a crystal at several volumes in VASP (1 atoms): 21 s on 16 vCPUs (AMD EPYC).", "BEEF-vdW single points on a crystal at several volumes in VASP (1 atoms): 467 s on 16 vCPUs (AMD EPYC).", "r²SCAN+rVV10 single points on a crystal at several volumes in VASP (1 atoms): 132 s on 16 vCPUs (AMD EPYC).", "a search with the learned potential PET-MAD, 9 runs (42 to 49 atoms): 15 to 8,315 s each on 16 vCPUs (AMD EPYC, Intel Xeon).", "rev-vdW-DF2 relaxation of a slab in VASP, with the learned potential PET-MAD choosing the steps, 18 runs (42 to 49 atoms): 363 to 1,435 s each on 16 vCPUs (AMD EPYC, Intel Xeon).", "rev-vdW-DF2 single point on a slab in VASP, with Bader's charges by critic2, 9 runs (42 to 49 atoms): 383 to 705 s each on 16 vCPUs (AMD EPYC, Intel Xeon).", "RPBE, BEEF-vdW and r²SCAN+rVV10 single points on a slab in VASP, 6 runs (42 to 49 atoms): 1,863 to 4,081 s each on 16 vCPUs (AMD EPYC, Intel Xeon).", "rev-vdW-DF2 test for spin in VASP (42 atoms): 726 s on 16 vCPUs (Intel Xeon).", "rev-vdW-DF2 test for spin, force constants of a guest, and single point without it in VASP, 5 runs (49 atoms): 1,015 to 2,354 s each on 16 vCPUs (AMD EPYC, Intel Xeon).", "rev-vdW-DF2 search for a saddle in VASP, with the learned potential PET-MAD choosing the steps, 6 runs (49 atoms): 687 to 1,463 s each on 16 vCPUs (AMD EPYC, Intel Xeon).", "rev-vdW-DF2 relaxations from a saddle's two sides in VASP, with the learned potential PET-MAD choosing the steps, 2 runs (49 atoms): 2,629 to 4,119 s each on 16 vCPUs (AMD EPYC).", "rev-vdW-DF2 relaxation of a molecule, and its single points in four functionals, in VASP, 2 runs (2 to 3 atoms): 132 to 209 s each on 16 vCPUs (AMD EPYC)."]}